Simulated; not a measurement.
{"formula": "Al2O3", "space_group": "C2/m", "property": "Seebeck coefficient against doping and temperature", "of": {"carriers": "electrons"}, "method": {"name": "Boltzmann equation at a constant relaxation time, on HSE06's bands with spin–orbit coupling, as our own script fitted them to its levels and r²SCAN's", "program": "The DFT code and BoltzTraP2 26.3.1", "known_error": "In our only tests with gaps over 1 eV in r²SCAN, on three oxides and TiCoSb, whose gaps reach 2.2 eV, it fell short of all 14 measured coefficients, typically by a third."}, "notes": ["BoltzTraP2 interpolated the bands from 243 k-points that symmetry leaves distinct, and misses further points near the edges by about 1 meV.", "Each mass is that of one parabolic band with as many electrons and the same conductivity or Seebeck coefficient.", "The values without an axis are for grains of all orientations side by side. In so low a symmetry the axes are the conductivity's principal ones, which are found anew at each doping and temperature.", "While one sign of carrier conducts, the coefficient depends on how the relaxation time changes with energy, and not on its length. The second set of values has scattering in proportion to the density of states, which in doped crystals missed measurements by more, nearly always falling short, and sometimes had the wrong sign.", "The highest power factor is sought among the dopings of 10¹⁷ to 10²¹ per cm³ that give the coefficient the carriers' own sign, and leave the Fermi level within 0.5 eV of the gap.", "Doping only moves the Fermi level in the static crystal's bands, which is crude at 10²¹ per cm³. Phonon drag and polarons are left out, and whether the crystal can be so doped or so heated isn't calculated.", "The remaining notes are on the crystal's structure and ground state.", "A crystal with this formula and space group has been made, but this one began from another, predicted structure, and needn't have the same arrangement of atoms.", "The gap in r²SCAN is typically 20 to 30% too narrow, by our tests."], "caution": "Some of these results are doubtful; see the notes after them.", "values": {"net_doping_per_cm3": [1e+18, 1e+19, 1e+20, 1e+21], "seebeck_coefficient_microvolt_per_K": {"300 K": [-383, -194, -59, null], "600 K": [-473, -278, -110, null], "900 K": [-526, -330, -149, null]}, "seebeck_coefficient_with_scattering_by_density_of_states_microvolt_per_K": {"300 K": [-335, -154, -38, null], "600 K": [-425, -233, -76, null], "900 K": [-478, -282, -109, null]}, "seebeck_coefficient_by_axis_microvolt_per_K": {"best conducting": {"300 K": [-384, -195, -59, null], "600 K": [-473, -278, -110, null], "900 K": [-527, -330, -150, null]}, "second": {"300 K": [-383, -194, -59, null], "600 K": [-473, -278, -109, null], "900 K": [-526, -330, -149, null]}, "third": {"300 K": [-383, -194, -59, null], "600 K": [-473, -278, -110, null], "900 K": [-526, -330, -150, null]}}, "conductivity_over_relaxation_time_1e18_per_ohm_m_s": {"300 K": [0.066, 0.65, 6.3, null], "600 K": [0.064, 0.64, 6.2, null], "900 K": [0.063, 0.63, 6.1, null]}, "conductivity_over_relaxation_time_by_axis_1e18_per_ohm_m_s": {"best conducting": {"300 K": [0.068, 0.68, 6.6, null], "600 K": [0.067, 0.67, 6.5, null], "900 K": [0.066, 0.66, 6.4, null]}, "second": {"300 K": [0.066, 0.66, 6.3, null], "600 K": [0.065, 0.65, 6.2, null], "900 K": [0.063, 0.63, 6.1, null]}, "third": {"300 K": [0.062, 0.62, 5.9, null], "600 K": [0.061, 0.6, 5.9, null], "900 K": [0.059, 0.59, 5.8, null]}}, "fermi_level_above_the_conduction_band_bottom_eV": {"300 K": [-0.05, 0.02, 0.18, null], "600 K": [-0.15, -0.03, 0.17, null], "900 K": [-0.28, -0.1, 0.14, null]}, "conductivity_mass_in_electron_masses": {"300 K": [0.43, 0.43, 0.45, null], "600 K": [0.44, 0.44, 0.45, null], "900 K": [0.45, 0.45, 0.46, null]}, "seebeck_mass_in_electron_masses": {"300 K": [0.42, 0.42, 0.43, null], "600 K": [0.43, 0.43, 0.43, null], "900 K": [0.43, 0.43, 0.44, null]}, "highest_power_factor_over_relaxation_time_1e10_W_per_m_K2_s": {"300 K": 2.7, "600 K": 7.6, "900 K": 14}, "doping_at_that_power_factor_per_cm3": {"300 K": 3e+19, "600 K": 7e+19, "900 K": 1e+20}, "seebeck_coefficient_at_that_power_factor_microvolt_per_K": {"300 K": -129, "600 K": -131, "900 K": -134}, "gap_of_these_bands_eV": 6.57}, "structure": {"cell": {"a": 9.738, "b": 3.261, "c": 7.147, "beta": 104.64}, "sites": [["Al", "4i", 0.115, 0, 0.4313], ["Al", "4i", 0.238, 0, 0.8433], ["O", "4i", 0.0734, 0, 0.6664], ["O", "4i", 0.1923, 0, 0.0869], ["O", "4i", 0.3242, 0, 0.6234]], "relaxed_in": "r²SCAN", "starting_structure": "a calculated one from the Alexandria database"}, "ground_state": {"method": "r²SCAN", "program": "dft", "energy_above_hull_meV_per_atom": 88, "magnetic_order": "none"}, "notes_on_the_results": {"notes": ["The bands are r²SCAN's, corrected by a fit to HSE06's own levels at 67 k-points. Near the edges the fit misses a point that is left out of it by about 2 meV, on average.", "The bands have a gap of 6.57 eV, against a gap of 5.52 eV in r²SCAN with spin–orbit coupling.", "Within 0.3 eV of their bottom, the conduction bands have minima at Γ (one valley).", "A null Seebeck coefficient at one doping is where the Fermi level would lie over 0.5 eV beyond the gap, which wasn't calculated.", "The remaining notes are on the crystal's structure and ground state.", "The crystal lies 88 meV per atom above another structure of this formula, a measured one (COD 2300448) in space group R-3c."]}, "run_times": {"this_property": ["r²SCAN+SOC single point with band energies, 4 runs (10 atoms, 108 k-points): from 7 s (bands at 26 k-points) to 11 s (bands at 137 k-points) on 16 vCPUs (AMD EPYC), summing to 36 s.", "Gaussian-process model of a hybrid's correction to the bands, 3 runs: 1 to 2 s each on 4 vCPUs (AMD EPYC), summing to 5 s.", "HSE06+SOC single point with band energies, 2 runs (10 atoms, 48 k-points, light settings): 31 s (bands at 20 k-points) and 41 s (bands at 28 k-points) on 16 vCPUs (AMD EPYC).", "BoltzTraP2, band interpolation and Boltzmann transport (10 atoms, 7 bands, 243 irreducible k-points): 7 s on 4 vCPUs (AMD EPYC).", "BoltzTraP2, band interpolation and search for valleys (10 atoms, 7 bands, 243 irreducible k-points): 4 s on 4 vCPUs (AMD EPYC).", "Together these used 30 vCPU-minutes."]}}